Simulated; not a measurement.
{"formula": "Ba3Zn6Si4TeO20", "space_group": "C2/m", "property": "Seebeck coefficient against doping and temperature", "of": {"carriers": "holes"}, "method": {"name": "Boltzmann equation at a constant relaxation time, on HSE06's bands with spin–orbit coupling, as our own script fitted them to its levels and r²SCAN's", "program": "The DFT code and BoltzTraP2 26.3.1", "known_error": "In our only tests with gaps over 1 eV in r²SCAN, on three oxides and TiCoSb, whose gaps reach 2.2 eV, it fell short of all 14 measured coefficients, typically by a third. Our checks add no k-points between the lines that a note describes, so a value can occasionally be off by several times what they show, above all where many bands cross near an edge, as in a supercell."}, "notes": ["Each mass is that of one parabolic band with as many holes and the same conductivity or Seebeck coefficient.", "The values without an axis are for grains of all orientations side by side. In so low a symmetry the axes are the conductivity's principal ones, which are found anew at each doping and temperature.", "While one sign of carrier conducts, the coefficient depends on how the relaxation time changes with energy, and not on its length. The second set of values has scattering in proportion to the density of states, which in doped crystals missed measurements by more, nearly always falling short, and sometimes had the wrong sign.", "The highest power factor is sought among the dopings of 10¹⁷ to 10²¹ per cm³ that give the coefficient the carriers' own sign, and leave the Fermi level within 0.5 eV of the gap.", "Doping only moves the Fermi level in the static crystal's bands, which is crude at 10²¹ per cm³. Phonon drag and polarons are left out, and whether the crystal can be so doped or so heated isn't calculated.", "The remaining notes are on the crystal's structure and ground state.", "The gap in r²SCAN is typically 20 to 30% too narrow, by our tests."], "values": {"net_doping_per_cm3": [1e+18, 1e+19, 1e+20, 1e+21], "seebeck_coefficient_microvolt_per_K": {"300 K": [666, 468, 272, 87], "600 K": [726, 527, 329, 132], "900 K": [757, 559, 360, 162]}, "seebeck_coefficient_with_scattering_by_density_of_states_microvolt_per_K": {"300 K": [633, 435, 243, 65], "600 K": [703, 504, 307, 113], "900 K": [740, 541, 343, 148]}, "seebeck_coefficient_by_axis_microvolt_per_K": {"best conducting": {"300 K": [685, 487, 290, 93], "600 K": [734, 536, 337, 135], "900 K": [761, 562, 364, 163]}, "second": {"300 K": [636, 437, 240, 67], "600 K": [705, 507, 309, 121], "900 K": [747, 548, 351, 158]}, "third": {"300 K": [624, 426, 230, 68], "600 K": [702, 504, 307, 124], "900 K": [749, 551, 353, 164]}}, "conductivity_over_relaxation_time_1e18_per_ohm_m_s": {"300 K": [0.0063, 0.063, 0.62, 5.4], "600 K": [0.0051, 0.051, 0.5, 4.4], "900 K": [0.0041, 0.041, 0.41, 3.6]}, "conductivity_over_relaxation_time_by_axis_1e18_per_ohm_m_s": {"best conducting": {"300 K": [0.012, 0.12, 1.2, 12], "600 K": [0.011, 0.11, 1.1, 9.9], "900 K": [0.0092, 0.092, 0.91, 8.2]}, "second": {"300 K": [0.004, 0.04, 0.38, 2.4], "600 K": [0.0026, 0.026, 0.25, 2.0], "900 K": [0.002, 0.02, 0.19, 1.6]}, "third": {"300 K": [0.0026, 0.026, 0.24, 1.4], "600 K": [0.0016, 0.016, 0.15, 1.2], "900 K": [0.0012, 0.012, 0.12, 0.99]}}, "fermi_level_below_the_valence_band_top_eV": {"300 K": [-0.14, -0.08, -0.02, 0.08], "600 K": [-0.33, -0.21, -0.09, 0.06], "900 K": [-0.54, -0.36, -0.18, 0.02]}, "conductivity_mass_in_electron_masses": {"300 K": [4.5, 4.5, 4.6, 5.2], "600 K": [5.6, 5.6, 5.6, 6.5], "900 K": [6.8, 6.8, 6.9, 7.8]}, "seebeck_mass_in_electron_masses": {"300 K": [3.8, 3.8, 3.8, 3.1], "600 K": [3.0, 3.0, 3.0, 2.5], "900 K": [2.6, 2.6, 2.5, 2.3]}, "highest_power_factor_over_relaxation_time_1e10_W_per_m_K2_s": {"300 K": 5.9, "600 K": 8.6, "900 K": 9.8}, "doping_at_that_power_factor_per_cm3": {"300 K": 3e+20, "600 K": 5e+20, "900 K": 7e+20}, "seebeck_coefficient_at_that_power_factor_microvolt_per_K": {"300 K": 170, "600 K": 184, "900 K": 189}, "gap_of_these_bands_eV": 4.71}, "structure": {"cell": {"a": 15.968, "b": 11.499, "c": 5.139, "beta": 107.24}, "sites": [["Ba", "2a", 0, 0, 0], ["Ba", "4i", 0.2873, 0, 0.2514], ["Zn", "4h", 0, 0.3444, 0.5], ["Zn", "8j", 0.1435, 0.2798, 0.1717], ["Si", "8j", 0.1498, 0.131, 0.6575], ["Te", "2b", 0, 0.5, 0], ["O", "4i", 0.1101, 0, 0.5346], ["O", "4i", 0.4298, 0, 0.633], ["O", "8j", 0.0707, 0.3818, 0.8931], ["O", "8j", 0.09, 0.2258, 0.4488], ["O", "8j", 0.141, 0.1362, 0.9639], ["O", "8j", 0.2493, 0.3657, 0.3406]], "relaxed_in": "r²SCAN", "starting_structure": "a calculated one from the Materials Project"}, "ground_state": {"method": "r²SCAN", "program": "dft", "energy_above_hull_meV_per_atom": 0, "magnetic_order": "none"}, "notes_on_the_results": {"notes": ["The bands are r²SCAN's, corrected by a fit to HSE06's own levels at 36 k-points. Near the edges the fit misses a point that is left out of it by about 3 meV, on average.", "The bands have a gap of 4.71 eV, against a gap of 3.47 eV in r²SCAN with spin–orbit coupling.", "Within 0.3 eV of their top, the valence bands have maxima at the zone-boundary point k = (0, 0, 0.5) (one valley) and at Γ (one valley, 0.11 eV lower). Here k is in the reciprocal axes of the conventional cell. Valleys with a barrier of under 15 meV between them count as one. Where two bands cross, the interpolation can make the crossing look like a valley.", "The sums count the calculated bands' states within 1.2 eV of the band edges, with BoltzTraP2's limit on the Fermi function's argument (fd._FD_XMAX) set to 60. For the second set, our script finds the mean squared velocity at each energy in bins of 0.005 meV, on up to eight randomly shifted k-meshes.", "BoltzTraP2 interpolated the bands from 1,014 k-points that symmetry leaves distinct, and misses further points near the edges by about 1 meV. The crystal's lattice planes lie up to 9.2 Å apart, so each k-point near a band edge was put on a line of 16 across the zone, at right angles to those planes. As a check, the sums were repeated with lines of half as many, with other random shifts. That changes the given tables of Seebeck coefficients and conductivities by 1% or less, with a coefficient's size taken as at least 86 μV/K and at most 500."]}, "run_times": {"this_property": ["r²SCAN+SOC single point with band energies, 6 runs (34 atoms, 24 k-points): from 29 s (bands at 6 k-points) to 84 s (bands at 51 k-points) on 16 vCPUs (AMD EPYC), summing to 5.5 min.", "Gaussian-process model of a hybrid's correction to the bands, 3 runs: 1 to 2 s each on 4 vCPUs (Intel Xeon), summing to 4 s.", "HSE06+SOC single point with band energies, 5 runs (34 atoms, 12 k-points, bands at 6 k-points, light settings): 89 s to 1.9 min each on 32 vCPUs (AMD EPYC), summing to 8.7 min.", "r²SCAN+SOC single point with band energies, 14 runs (34 atoms, 24 k-points, bands at 63 k-points): 87 s to 6.0 min each on 16 vCPUs (Intel Xeon), summing to 38 min.", "BoltzTraP2, band interpolation and Boltzmann transport, 2 runs (34 atoms, 15 bands): 21 s (452 irreducible k-points) and 25 s (1,014 irreducible k-points) on 4 vCPUs (AMD EPYC).", "BoltzTraP2, band interpolation and search for valleys (34 atoms, 15 bands, 138 irreducible k-points): 3 s on 4 vCPUs (AMD EPYC).", "Together these used 16 vCPU-hours."]}}